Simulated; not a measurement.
{"formula": "Li2NpMoO6", "space_group": "R3", "property": "relaxed structure and formation energy", "method": {"name": "r²SCAN", "program": "dft", "known_error": "On compounds of Pa to Cm in our tests, with or without rVV10, it missed over 50 measured formation enthalpies by 0.07 to 0.08 eV per atom and 147 volumes by 2.2% on average."}, "notes": ["A learned potential took the relaxation's first steps, and DFT finished it. No distortion of lower symmetry was looked for, except any that an order of spins or orbitals brings, so the crystal may be unstable against one.", "The values with spin–orbit coupling rest on a further run, with no atom moved and the spins started along c. All the others leave it out. With Pa to Cm we haven't tested the coupling's effect on the formation energy against measurement, and it can differ much between functionals and between programs.", "The hull is built from a list of measured and predicted phases of these elements, in the same method. Most of those were relaxed by a learned potential and then loosely by DFT, which in a few left the potential's cell as it was.", "In our tests the cohesive energies of 22 transition metals missed by 0.4 eV per atom on average, and a compound carries its elements' errors in proportion.", "In our tests the cohesive energies of Th to Cm missed by up to 1 eV per atom.", "A label such as Li1 counts that element's sites, in the structure's order.", "The formation energy is relative to bcc Li, α-Np, bcc Mo and O₂ molecules.", "Our list of phases has no other structure of this formula, so none was compared.", "A partly filled 5f shell has several states in r²SCAN, and a calculation can end in one that is up to 0.1 eV per atom above the lowest, with another gap and another ranking of the magnetic orders.", "The moments on neptunium are the spins alone, without the orbital moment, which opposes the spin and is usually as large or larger. The real moments on neptunium, and their order, may be quite different, or they may vanish.", "Neptunium has no stable isotope, so this crystal is radioactive.", "Its gap is called direct or indirect in the zone of the magnetic cell, which is twice as large as the crystal's primitive cell and folds its bands. r²SCAN puts the filled 5f levels of neptunium too high and the empty ones too low, so the real gap may be much wider than r²SCAN's, as it was by 1.5 to 2 eV in our tests of three dioxides.", "With spin–orbit coupling a gap in r²SCAN is usually too narrow, so it needn't be nearer the real one than the gap without.", "r²SCAN can choose the wrong magnetic order, or give one to a crystal that really has none."], "values": {"formation_energy_eV_per_atom": -2.588, "energy_above_hull_meV_per_atom": 145, "cohesive_energy_eV_per_atom": 5.61, "band_gap_eV": 0.93, "gap_is_direct": true, "least_direct_gap_eV": 0.93, "density_g_per_cm3": 6.45, "volume_Å3_per_atom": 11.39, "magnetic_order": "antiferromagnetic", "kind_of_order_is_decided_in_this_method": true, "net_moment_μB_per_formula_unit": 0.0, "formation_energy_with_spin_orbit_eV_per_atom": -2.591, "band_gap_with_spin_orbit_eV": 0.8, "dimensions_of_bonding": 3, "is_polar": true, "nearest_neighbours_Å": {"Mo–O": 1.86, "Li–O": 1.95, "Np–O": 2.16}, "neighbours": {"Li1": "6 O (3 at 2.10 and 3 at 2.24 Å) [LiO₆ octahedron, angles 72 to 104°]", "Li2": "6 O (3 at 1.95 and 3 at 2.44 Å) [LiO₆ octahedron, uneven bonds, angles 74 to 112°]", "Np": "6 O (3 at 2.16 and 3 at 2.30 Å) [NpO₆ octahedron, angles 83 to 99°]", "Mo": "6 O (3 at 1.86 and 3 at 1.99 Å) [MoO₆ octahedron, angles 82 to 97°]", "O1": "1 Mo at 1.86 Å, 2 Li at 2.10 and 2.44 Å and 1 Np at 2.30 Å", "O2": "2 Li at 1.95 and 2.24 Å, 1 Mo at 1.99 Å and 1 Np at 2.16 Å"}, "shortest_distances_of_other_pairs_Å": {"Li–Mo": 2.94, "Li–Np": 3.1, "Li–Li": 3.75, "Np–Mo": 3.82}, "lowest_mixture_of_other_formulas": [{"formula": "Li2MoO4", "space_group": "R-3", "share_of_atoms": 0.7, "formation_energy_eV_per_atom": -2.323, "structure_is_from": "the Materials Project"}, {"formula": "NpO2", "space_group": "Fm-3m", "share_of_atoms": 0.3, "formation_energy_eV_per_atom": -3.689, "structure_is_from": "the Materials Project"}], "energy_above_that_mixture_meV_per_atom": 145}, "structure": {"cell": {"a": 5.264, "c": 14.245}, "sites": [["Li", "3a", 0, 0, 0], ["Li", "3a", 0, 0, 0.4874], ["Np", "3a", 0, 0, 0.7103], ["Mo", "3a", 0, 0, 0.2063], ["O", "9b", 0.0213, 0.7064, 0.2725], ["O", "9b", 0.0428, 0.381, 0.782]], "relaxed_in": "r²SCAN", "before_relaxation": {"source": "a calculated one from the Alexandria database", "space_group": "R3", "cell": {"a": 5.319, "c": 14.362}, "sites": [["Li", "3a", 0, 0, 0], ["Li", "3a", 0, 0, 0.4955], ["Np", "3a", 0, 0, 0.7137], ["Mo", "3a", 0, 0, 0.214], ["O", "9b", 0.0375, 0.6974, 0.2921], ["O", "9b", 0.0411, 0.348, 0.7919]]}}, "notes_on_the_results": {"notes": ["Through its 6 O, Li1 shares a face with 1 Mo, edges with 3 Np, and corners with 6 Li (Li–O–Li 122 to 127°) and 3 Mo. Through its 6 O, Li2 shares a face with 1 Np, edges with 3 Mo, and corners with 6 Li (Li–O–Li 122 to 127°) and 3 Np. Through its 6 O, Np shares a face with 1 Li, edges with 3 Li, and corners with 3 Li and 6 Mo. Through its 6 O, Mo shares a face with 1 Li, edges with 3 Li, and corners with 3 Li and 6 Np."]}, "run_times": {"relaxation_and_ground_state": ["The learned potential PET-OMat, first guess at the structure, which DFT may not use (10 atoms): 7 s on 4 vCPUs (AMD EPYC).", "r²SCAN single point, 3 runs (10 atoms): from 19 s (320 k-points, light settings) to 2.8 min (320 k-points, spin-polarised, light settings) on 4 vCPUs (Intel Xeon), summing to 4.3 min.", "r²SCAN single point, 13 runs (spin-polarised): from 22 s (10 atoms, 98 k-points) to 15 min (40 atoms, 128 k-points, light settings) on 16 vCPUs (Intel Xeon), summing to 35 min.", "r²SCAN relaxation, 3 runs (spin-polarised): from 2.5 min (20 atoms, 90 k-points, 4 steps) to 7.4 min (10 atoms, 800 k-points, 12 steps) on 16 vCPUs (Intel Xeon), summing to 17 min.", "r²SCAN relaxation (20 atoms, 90 k-points, spin-polarised, 4 steps): 2.4 min on 32 vCPUs (Intel Xeon).", "r²SCAN single point with band energies, 3 runs (20 atoms, spin-polarised): from 66 s (60 k-points, bands at 11 k-points) to 6.8 min (168 k-points, bands at 286 k-points) on 16 vCPUs (Intel Xeon), summing to 12 min.", "r²SCAN+SOC single point with band energies, 2 runs (20 atoms, 60 k-points): 5.0 min (bands at 11 k-points) and 31 min (with a search for the band edges over many further k-points) on 16 vCPUs (Intel Xeon).", "Together these used 28 vCPU-hours."]}}